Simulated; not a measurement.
{"material": "amorphous HfO₂ on 4H-SiC", "family": "amorphous insulators on GaN and silicon carbide", "design": {"channel": "4H-SiC", "host": "Hf", "guest": null, "share": 0.3, "nitrogen": 0}, "what": "one cell of amorphous HfO₂", "formula": "Hf33O66", "method": "Quenched from the melt with the learned potential PET-MAD, which also gave the vibrations, and relaxed with its cell in r²SCAN (our DFT code). The gap with vibrations is from one snapshot, so its difference from the gap at rest is noisy. A gap is at Γ. It passes over one filled level for every 20 anions, and up to as many empty ones that are spread over fewer than ten atoms. The optical permittivity is from r²SCAN in VASP.", "check_against_measurements": {"summary": "Barriers for holes were compared with 18 photoemission values from three groups, mostly of simple oxides on GaN. A change of insulator within one group's values was 0.63 eV off, against 1.03 eV for predicting no change, but among the metal oxides alone it was hardly better than predicting no change. Barriers for electrons failed the same check (1.6 eV off, no better than no change), and oxynitrides, the interface's own dipole and the other properties are unchecked.", "properties": {"barrier for holes": {"bar": "missed, with an error in a change of 0.63 eV, where 0.5 was allowed and predicting no change gives 1.03", "least_change_taken_as_resolved": "0.65 eV"}}, "failed": {"barrier for electrons": "an error in a change of 1.63 eV, against a bar of 0.50 and 1.60 for predicting no change"}}, "caveats": ["The hybrid's gaps of these glasses can miss those of real films by about 2 eV either way. Silica's is 9.9 eV against a measured 8.9 (Afanas'ev and Stesmans, 2000), and MgO's barriers on GaN are 2.3 eV for holes and 0.1 for electrons, against a measured 1.2 and 2.8 (Supardan and colleagues, 2019)."], "caution": "Some of these results are doubtful; see the notes after them.", "quench_ps": 14.1, "partly_crystallised": false, "density_g_cm3": 9.105, "optical_permittivity_zz": 4.178, "gap_ev": {"r2scan": 4.652, "hse06": 5.762, "dielectric_dependent_pbe0": 6.424, "dielectric_dependent_pbe0_with_vibrations": 6.24}, "cations": {"Hf": {"anions_around": 6.545, "median_bond_angstrom": 2.118}}, "largest_force_left_ev_angstrom": 0.024, "structure_from_learned_potential": {"lattice_angstrom": [[10.828, 0.0, 0.0], [0.0, 10.828, 0.0], [0.0, 0.0, 10.828]], "sites_fractional": [["O", 0.6242, 0.5365, 0.0372], ["O", 0.5955, 0.7052, 0.6155], ["O", 0.1421, 0.4142, 0.204], ["Hf", 0.3397, 0.267, 0.9927], ["Hf", 0.6638, 0.8187, 0.0107], ["O", 0.3667, 0.3234, 0.1712], ["Hf", 0.7566, 0.2923, 0.3077], ["Hf", 0.8492, 0.8363, 0.7827], ["O", 0.8559, 0.2447, 0.6265], ["O", 0.934, 0.0596, 0.4447], ["Hf", 0.2965, 0.863, 0.481], ["O", 0.0304, 0.6409, 0.192], ["O", 0.6677, 0.2462, 0.4663], ["Hf", 0.8345, 0.957, 0.305], ["O", 0.1081, 0.3846, 0.4697], ["O", 0.028, 0.4869, 0.7126], ["O", 0.5742, 0.9833, 0.0037], ["Hf", 0.1468, 0.5528, 0.5576], ["O", 0.7482, 0.155, 0.956], ["O", 0.1766, 0.9865, 0.824], ["Hf", 0.2814, 0.0716, 0.701], ["Hf", 0.5021, 0.8255, 0.7228], ["O", 0.297, 0.1001, 0.0994], ["O", 0.169, 0.1231, 0.3095], ["O", 0.7997, 0.1282, 0.23], ["O", 0.9383, 0.2883, 0.3544], ["O", 0.6518, 0.0761, 0.6447], ["O", 0.5127, 0.7411, 0.9018], ["Hf", 0.1943, 0.8081, 0.8574], ["O", 0.3313, 0.2957, 0.402], ["Hf", 0.0072, 0.4634, 0.3234], ["O", 0.8901, 0.8008, 0.3959], ["Hf", 0.8927, 0.5507, 0.8251], ["O", 0.5461, 0.1552, 0.2794], ["Hf", 0.9479, 0.7551, 0.0486], ["Hf", 0.4413, 0.606, 0.0065], ["Hf", 0.1285, 0.3373, 0.7825], ["O", 0.2508, 0.4569, 0.6884], ["O", 0.8602, 0.6661, 0.6896], ["Hf", 0.3567, 0.3452, 0.5847], ["O", 0.6723, 0.9547, 0.4148], ["O", 0.7957, 0.7003, 0.9115], ["Hf", 0.0789, 0.189, 0.4554], ["Hf", 0.3546, 0.1632, 0.2693], ["Hf", 0.6419, 0.1123, 0.1204], ["Hf", 0.5329, 0.5774, 0.4896], ["O", 0.6801, 0.3124, 0.1322], ["O", 0.721, 0.5087, 0.53], ["O", 0.9799, 0.8868, 0.2052], ["O", 0.1597, 0.2208, 0.6302], ["O", 0.5174, 0.2015, 0.988], ["O", 0.6835, 0.9258, 0.1876], ["O", 0.1929, 0.3882, 0.9576], ["O", 0.0331, 0.0956, 0.0718], ["O", 0.2952, 0.2291, 0.813], ["O", 0.2662, 0.6426, 0.9344], ["Hf", 0.6752, 0.5805, 0.2104], ["Hf", 0.7024, 0.3492, 0.6373], ["O", 0.6621, 0.6927, 0.3727], ["O", 0.428, 0.734, 0.4104], ["Hf", 0.5943, 0.0845, 0.8356], ["O", 0.4478, 0.4261, 0.9413], ["O", 0.3452, 0.5175, 0.4886], ["O", 0.143, 0.8382, 0.0403], ["O", 0.6681, 0.8964, 0.8131], ["O", 0.965, 0.5936, 0.4626], ["O", 0.9844, 0.2631, 0.8636], ["O", 0.5235, 0.5004, 0.311], ["O", 0.2043, 0.0126, 0.5395], ["O", 0.1702, 0.5797, 0.3617], ["O", 0.3185, 0.7913, 0.7114], ["O", 0.4184, 0.169, 0.5886], ["O", 0.7868, 0.7159, 0.1406], ["O", 0.4589, 0.9289, 0.5672], ["O", 0.4374, 0.0044, 0.7932], ["O", 0.8127, 0.8701, 0.6038], ["O", 0.019, 0.7651, 0.8421], ["Hf", 0.7984, 0.6916, 0.5198], ["Hf", 0.8309, 0.0632, 0.6023], ["O", 0.4164, 0.982, 0.3482], ["O", 0.7524, 0.4355, 0.8169], ["O", 0.6044, 0.2669, 0.7817], ["O", 0.1549, 0.7417, 0.526], ["Hf", 0.6282, 0.3618, 0.9518], ["O", 0.5382, 0.7334, 0.1488], ["Hf", 0.5474, 0.0823, 0.4826], ["Hf", 0.5465, 0.8379, 0.312], ["Hf", 0.9251, 0.1062, 0.9297], ["Hf", 0.1458, 0.9865, 0.1565], ["O", 0.8535, 0.9119, 0.9779], ["O", 0.198, 0.8671, 0.3137], ["O", 0.9915, 0.5693, 0.9813], ["O", 0.8153, 0.4734, 0.2709], ["Hf", 0.3204, 0.4657, 0.3013], ["O", 0.3246, 0.5782, 0.1513], ["O", 0.521, 0.4192, 0.6044], ["Hf", 0.1569, 0.5375, 0.0622], ["Hf", 0.062, 0.7451, 0.3474], ["O", 0.9135, 0.0194, 0.7613]]}, "structure_after_r2scan": {"lattice_angstrom": [[10.699, 0.04, 0.137], [0.04, 10.785, 0.015], [0.137, 0.015, 10.981]], "sites_fractional": [["O", 0.6263, 0.5347, 0.0383], ["O", 0.5948, 0.7139, 0.6075], ["O", 0.1396, 0.4128, 0.2076], ["Hf", 0.3394, 0.2644, 0.9933], ["Hf", 0.6641, 0.8174, 0.0107], ["O", 0.3662, 0.3212, 0.1706], ["Hf", 0.754, 0.2902, 0.3084], ["Hf", 0.853, 0.8374, 0.7803], ["O", 0.8541, 0.2471, 0.626], ["O", 0.934, 0.0586, 0.4453], ["Hf", 0.2897, 0.8697, 0.4707], ["O", 0.0346, 0.6453, 0.1888], ["O", 0.6677, 0.2405, 0.4695], ["Hf", 0.8349, 0.9591, 0.3086], ["O", 0.1089, 0.3843, 0.4726], ["O", 0.0283, 0.4891, 0.7129], ["O", 0.5776, 0.9838, 0.006], ["Hf", 0.1439, 0.5553, 0.5575], ["O", 0.7512, 0.1581, 0.9558], ["O", 0.1745, 0.9778, 0.8072], ["Hf", 0.2867, 0.0704, 0.6941], ["Hf", 0.5, 0.8253, 0.7264], ["O", 0.3026, 0.0961, 0.1003], ["O", 0.166, 0.1239, 0.305], ["O", 0.8037, 0.129, 0.2298], ["O", 0.9353, 0.2869, 0.3617], ["O", 0.6473, 0.0666, 0.6442], ["O", 0.5155, 0.7412, 0.9041], ["Hf", 0.1962, 0.8036, 0.8575], ["O", 0.3295, 0.2904, 0.4004], ["Hf", 0.0042, 0.4597, 0.3299], ["O", 0.8877, 0.7999, 0.3937], ["Hf", 0.8937, 0.5535, 0.8265], ["O", 0.5501, 0.158, 0.2797], ["Hf", 0.9491, 0.7563, 0.047], ["Hf", 0.4421, 0.6044, 0.0073], ["Hf", 0.1339, 0.3389, 0.7857], ["O", 0.2522, 0.4604, 0.688], ["O", 0.853, 0.6657, 0.6908], ["Hf", 0.3512, 0.3475, 0.5781], ["O", 0.667, 0.9491, 0.4171], ["O", 0.7978, 0.7034, 0.9128], ["Hf", 0.0842, 0.1855, 0.4584], ["Hf", 0.3557, 0.162, 0.2667], ["Hf", 0.6469, 0.1128, 0.1203], ["Hf", 0.5309, 0.5789, 0.4885], ["O", 0.6831, 0.3133, 0.1321], ["O", 0.719, 0.5113, 0.5299], ["O", 0.9782, 0.8914, 0.2038], ["O", 0.1712, 0.2272, 0.6316], ["O", 0.5198, 0.2009, 0.9904], ["O", 0.6862, 0.9267, 0.1891], ["O", 0.1911, 0.3849, 0.9602], ["O", 0.0386, 0.1007, 0.0623], ["O", 0.2902, 0.2177, 0.8221], ["O", 0.2651, 0.6391, 0.9426], ["Hf", 0.6762, 0.578, 0.2086], ["Hf", 0.7003, 0.3541, 0.6405], ["O", 0.6622, 0.6909, 0.3692], ["O", 0.4271, 0.7403, 0.4148], ["Hf", 0.5944, 0.0823, 0.8383], ["O", 0.4491, 0.4244, 0.9429], ["O", 0.3418, 0.5182, 0.4841], ["O", 0.1421, 0.8435, 0.0353], ["O", 0.6709, 0.8958, 0.8147], ["O", 0.9634, 0.5947, 0.4644], ["O", 0.9824, 0.2662, 0.8584], ["O", 0.5242, 0.4988, 0.3133], ["O", 0.1952, 0.0237, 0.5321], ["O", 0.1678, 0.5789, 0.3612], ["O", 0.3268, 0.7657, 0.7249], ["O", 0.4243, 0.1769, 0.5947], ["O", 0.7875, 0.7144, 0.1386], ["O", 0.43, 0.9397, 0.581], ["O", 0.4372, 0.0014, 0.8002], ["O", 0.819, 0.8721, 0.6033], ["O", 0.0218, 0.7562, 0.8377], ["Hf", 0.7946, 0.6958, 0.5225], ["Hf", 0.8301, 0.0655, 0.6031], ["O", 0.4185, 0.9843, 0.352], ["O", 0.7503, 0.4396, 0.815], ["O", 0.6066, 0.2647, 0.7829], ["O", 0.1545, 0.7455, 0.5223], ["Hf", 0.6319, 0.3598, 0.9527], ["O", 0.538, 0.7329, 0.1488], ["Hf", 0.5459, 0.0837, 0.4854], ["Hf", 0.5493, 0.837, 0.3095], ["Hf", 0.9283, 0.1065, 0.9245], ["Hf", 0.1445, 0.9903, 0.1521], ["O", 0.859, 0.9143, 0.9743], ["O", 0.1981, 0.8678, 0.307], ["O", 0.9902, 0.568, 0.9828], ["O", 0.8157, 0.4712, 0.2713], ["Hf", 0.3194, 0.4634, 0.2998], ["O", 0.3258, 0.5743, 0.1528], ["O", 0.518, 0.4211, 0.602], ["Hf", 0.1544, 0.5346, 0.0653], ["Hf", 0.0615, 0.7436, 0.3436], ["O", 0.914, 0.0225, 0.7578]]}, "notes_on_the_results": {"known_limit": "Against 12 measured cases on GaN and SiC, ten of this method's conduction edges were within about 0.8 eV, as often high as low. MgO's was about 3 eV too low, and that of an oxide of Al and Ti 1.5 eV too high. So a change in the barrier for electrons between insulators was no better than predicting none. "}, "run_times": ["r²SCAN and HSE06 on the channel's crystal in our DFT code (8 atoms): 8 s on 16 vCPUs (Intel Xeon).", "melt, quench and vibrations of the glass with PET-MAD, 6 runs (99 atoms): 858 to 1,550 s each on 4 vCPUs (AMD EPYC, Intel Xeon).", "r²SCAN relaxation of the glass in our DFT code, 6 runs (99 atoms): 121 to 575 s each on 16 vCPUs (AMD EPYC, Intel Xeon).", "levels of the glass in our DFT code, once with HSE06 and twice with dielectric-dependent PBE0, 6 runs (99 atoms): 457 to 883 s each on 16 vCPUs (AMD EPYC, Intel Xeon).", "melt and quench of the insulator on the channel with PET-MAD, 10 runs (273 atoms): 792 to 1,488 s each on 16 vCPUs (AMD EPYC, Intel Xeon).", "r²SCAN relaxation of the stack in our DFT code, 10 runs (369 atoms): 219 to 499 s each on 16 vCPUs (AMD EPYC)."]}